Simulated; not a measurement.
{"formula": "SmCuS2", "space_group": "P2_1/c", "property": "phonon spectrum", "method": {"name": "harmonic phonons by finite displacements in r²SCAN", "program": "Our DFT code for the forces and phonopy 4.13 for the interpolation, with our own scripts for the force constants and sums", "known_error": "In our tests of r²SCAN on insulators without moments, the highest optical frequency at Γ, without any longitudinal shift, was typically 1.3% from the measured one (91 crystals) and the entropy at 298 K 1.2% (62), with nine in ten within about 6 and 4%, but one soft polar mode was 30% too low."}, "notes": ["The force constants are from frozen waves at 8 distinct wavevectors, on a superlattice that is at least 12 Å across.", "The LO–TO splitting is from Born charges and ε∞ found by perturbation theory in our DFT code with r²SCAN.", "The optical frequencies at Γ are without the shift of the longitudinal modes.", "The sums over the modes are given whether or not the crystal survives to each temperature, and leave out anharmonicity and thermal expansion.", "The sums also lack the part of the 4f electrons that are held in the core.", "An instability between the calculated wavevectors could be missed, as could a weak one to a uniform strain.", "The Debye temperature is that of a Debye spectrum with the same mean frequency, and can lie far from the usual one, which rests on the sound waves.", "The dispersion's lines are in the reciprocal axes of the conventional cell, and run from Γ up to the wave that doubles the primitive cell. A point with * is interpolated, which is least sure for the lowest branches, and can make a real mode imaginary. At ζ = 0 the longitudinal modes have their shift for that direction.", "Wavevectors q are in the reciprocal axes of the conventional cell.", "Our tests of these vibrations against measurement had no crystal with a partly filled 4f shell in the core.", "The remaining notes are on the crystal's structure and ground state.", "Sm is calculated as trivalent, with its 4f electrons held in the core, so their moment and levels are left out. Its PAW file is pslibrary's, regenerated with an added f projector that was set by agreement with VASP.", "Sm's empty 4f level may really lie below the conduction band, and narrow the gap.", "r²SCAN puts Cu's and Ag's filled d levels too high, so such a compound's gap is typically 0.6 to 1.1 eV too narrow, and can close."], "caution": "The crystal's structure or ground state is in some doubt; see the notes after the results.", "structure": {"cell": {"a": 6.456, "b": 7.105, "c": 6.804, "beta": 97.62}, "sites": [["Sm", "4e", 0.1919, 0.0504, 0.3015], ["Cu", "4e", 0.4209, 0.6586, 0.4462], ["S", "4e", 0.0818, 0.726, 0.498], ["S", "4e", 0.4118, 0.1151, 0.7221]], "relaxed_in": "r²SCAN", "starting_structure": "a measured one from the Crystallography Open Database"}, "values": {"has_imaginary_modes": false, "highest_frequency_cm-1": 320, "optical_frequencies_at_gamma_cm-1": [59, 72, 74, 79, 84, 87, 87, 89, 96, 99, 101, 106, 110, 111, 116, 119, 127, 136, 147, 152, 158, 176, 193, 209, 212, 214, 226, 229, 232, 234, 240, 245, 247, 250, 257, 273, 276, 279, 286, 287, 296, 299, 302, 310, 314], "highest_longitudinal_frequency_at_gamma_cm-1": 320, "frequencies_at_zone_boundary_cm-1": {"q = (1/2, 0, 0)": [50, 56, 60, 63, 65, 75, 82, 82, 85, 90, 90, 91, 100, 100, 101, 110, 111, 116, 119, 121, 128, 148, 148, 154, 182, 196, 209, 217, 218, 225, 228, 232, 232, 241, 245, 253, 256, 263, 269, 279, 279, 285, 291, 300, 300, 305, 316, 317], "q = (0, 1/2, 0)": [54, 54, 64, 64, 70, 70, 80, 80, 91, 91, 94, 94, 101, 101, 114, 114, 116, 116, 121, 121, 125, 125, 147, 147, 190, 190, 215, 215, 223, 223, 236, 236, 244, 244, 252, 252, 270, 270, 272, 272, 279, 279, 294, 294, 299, 299, 317, 317], "q = (0, 0, 1/2)": [55, 55, 58, 58, 69, 69, 81, 81, 88, 88, 97, 97, 102, 102, 106, 106, 112, 112, 127, 127, 135, 135, 145, 145, 200, 200, 217, 217, 229, 229, 234, 234, 240, 240, 248, 248, 259, 259, 277, 277, 288, 288, 293, 293, 297, 297, 308, 308], "q = (1/2, 0, 1/2)": [59, 59, 66, 66, 71, 71, 79, 79, 90, 90, 94, 94, 106, 106, 109, 109, 115, 115, 121, 121, 125, 125, 148, 148, 206, 206, 214, 214, 223, 223, 233, 233, 238, 238, 242, 242, 262, 262, 276, 276, 285, 285, 293, 293, 299, 299, 310, 310], "q = (1/2, 1/2, 0)": [64, 64, 65, 65, 70, 70, 74, 74, 85, 85, 93, 93, 95, 95, 104, 104, 117, 117, 132, 132, 138, 138, 145, 145, 194, 194, 220, 220, 222, 222, 230, 230, 240, 240, 254, 254, 258, 258, 272, 272, 284, 284, 293, 293, 295, 295, 316, 316], "q = (1/2, 1/2, 1/2)": [64, 64, 65, 65, 73, 73, 77, 77, 82, 82, 84, 84, 95, 95, 111, 111, 116, 116, 137, 137, 139, 139, 143, 143, 212, 212, 213, 213, 225, 225, 232, 232, 251, 251, 252, 252, 266, 266, 269, 269, 284, 284, 285, 285, 296, 296, 304, 304], "q = (0, 1/2, 1/2)": [64, 64, 68, 68, 72, 72, 81, 81, 83, 83, 89, 89, 97, 97, 112, 112, 118, 118, 127, 127, 131, 131, 146, 146, 211, 211, 213, 213, 232, 232, 240, 240, 245, 245, 254, 254, 256, 256, 275, 275, 282, 282, 284, 284, 300, 300, 306, 306]}, "dispersion_cm-1": {"(ζ, 0, 0)": {"ζ = 0": [0, 0, 0, 59, 72, 74, 79, 84, 87, 87, 89, 96, 99, 101, 106, 110, 111, 119, 126, 127, 136, 147, 152, 158, 183, 193, 209, 212, 214, 229, 231, 234, 240, 245, 247, 250, 257, 268, 273, 276, 279, 287, 296, 299, 299, 302, 310, 320], "ζ = 1/4*": [30, 36, 54, 62, 68, 75, 78, 79, 85, 87, 91, 95, 98, 100, 104, 110, 111, 116, 121, 127, 139, 142, 151, 156, 183, 194, 210, 214, 216, 228, 231, 234, 239, 239, 243, 248, 256, 266, 272, 274, 286, 290, 290, 299, 300, 303, 313, 319], "ζ = 1/2": [50, 56, 60, 63, 65, 75, 82, 82, 85, 90, 90, 91, 100, 100, 101, 110, 111, 116, 119, 121, 128, 148, 148, 154, 182, 196, 209, 217, 218, 225, 228, 232, 232, 241, 245, 253, 256, 263, 269, 279, 279, 285, 291, 300, 300, 305, 316, 317]}, "(0, ζ, 0)": {"ζ = 0": [0, 0, 0, 59, 72, 74, 79, 84, 87, 87, 89, 96, 99, 101, 106, 110, 111, 116, 121, 127, 136, 147, 152, 158, 176, 209, 212, 214, 218, 226, 232, 234, 240, 242, 245, 249, 257, 273, 275, 279, 286, 287, 293, 296, 299, 302, 314, 314], "ζ = 1/4*": [31, 35, 58, 62, 71, 73, 77, 82, 89, 89, 90, 94, 96, 99, 106, 112, 112, 118, 119, 128, 131, 143, 145, 155, 179, 203, 215, 215, 218, 228, 229, 236, 241, 242, 247, 256, 258, 271, 276, 277, 280, 285, 293, 297, 298, 300, 315, 317], "ζ = 1/2": [54, 54, 64, 64, 70, 70, 80, 80, 91, 91, 94, 94, 101, 101, 114, 114, 116, 116, 121, 121, 125, 125, 147, 147, 190, 190, 215, 215, 223, 223, 236, 236, 244, 244, 252, 252, 270, 270, 272, 272, 279, 279, 294, 294, 299, 299, 317, 317]}, "(0, 0, ζ)": {"ζ = 0": [0, 0, 0, 59, 72, 74, 79, 84, 87, 89, 91, 96, 99, 101, 106, 110, 111, 116, 119, 127, 136, 147, 152, 160, 193, 198, 209, 212, 214, 229, 229, 234, 240, 245, 247, 250, 257, 273, 276, 276, 279, 287, 291, 296, 299, 302, 310, 315], "ζ = 1/4*": [30, 33, 55, 63, 70, 75, 76, 76, 87, 88, 93, 97, 98, 102, 106, 111, 115, 115, 118, 127, 133, 143, 149, 154, 195, 204, 210, 215, 224, 225, 232, 238, 240, 242, 244, 245, 254, 270, 277, 282, 284, 285, 291, 294, 295, 304, 307, 313], "ζ = 1/2": [55, 55, 58, 58, 69, 69, 81, 81, 88, 88, 97, 97, 102, 102, 106, 106, 112, 112, 127, 127, 135, 135, 145, 145, 200, 200, 217, 217, 229, 229, 234, 234, 240, 240, 248, 248, 259, 259, 277, 277, 288, 288, 293, 293, 297, 297, 308, 308]}}, "density_of_states": {"bin_width_cm-1": 20, "percent_of_modes": [0, 1, 3, 12, 13, 10, 7, 5, 0, 2, 6, 10, 9, 7, 11, 5]}, "mean_frequency_cm-1": 178, "mean_frequency_by_element_cm-1": {"Sm": 108, "Cu": 114, "S": 244}, "debye_temperature_of_the_mean_frequency_K": 341, "widest_gap_cm-1": 15, "branch_groups": [{"branches": 24, "range_cm-1": [0, 161], "kinetic_energy_percent": {"Sm": 47, "Cu": 45}}, {"branches": 24, "range_cm-1": [176, 320], "kinetic_energy_percent": {"S": 91}}], "zero_point_energy_meV_per_atom": 33.0, "vibrational_free_energy_meV_per_atom": {"50 K": 32, "100 K": 28, "200 K": 10, "298 K": -20, "600 K": -153, "1000 K": -388}, "vibrational_entropy_J_per_K_mol_atoms": {"50 K": 3.8, "100 K": 11.4, "200 K": 24.3, "298 K": 33.2, "600 K": 50.0, "1000 K": 62.6}, "isochoric_heat_capacity_J_per_K_mol_atoms": {"50 K": 7.3, "100 K": 15.0, "200 K": 21.4, "298 K": 23.2, "600 K": 24.5, "1000 K": 24.8}, "isochoric_specific_heat_at_298_K_J_per_g_K": 0.334, "mean_on_site_force_constant_N_per_m": {"Sm": 124, "Cu": 60, "S": 118}, "rms_displacement_along_one_axis_at_298_K_Å": {"Sm": 0.082, "Cu": 0.12, "S": 0.084}, "rms_displacement_along_one_axis_at_0_K_Å": {"Sm": 0.035, "Cu": 0.053, "S": 0.049}, "rms_displacement_by_axis_at_298_K_Å": {"Sm": {"a": 0.085, "b": 0.076, "c": 0.083}, "Cu": {"a": 0.108, "b": 0.12, "c": 0.128}, "S": {"a": 0.086, "b": 0.081, "c": 0.085}}}, "ground_state": {"method": "r²SCAN", "program": "our DFT code", "energy_above_hull_meV_per_atom": 0, "magnetic_order_without_4f_moments": "none"}, "notes_on_the_results": {"notes": ["The zone's boundary is listed only where a wave doubles the cell. The softest mode there has 65% of its kinetic energy on Sm, 23% on Cu and 12% on S, and moves the atoms mostly along c.", "The remaining notes are on the crystal's structure and ground state.", "Learned potentials relaxed some other structures of this formula and put them higher, and DFT didn't calculate them, so one may still be lower."]}, "run_times": {"this_property": ["Our DFT code, r²SCAN single point (16 atoms, 96 k-points): 34 s on 4 vCPUs (AMD EPYC).", "Our DFT code, r²SCAN single point, 108 runs: from 16 s (16 atoms, 96 k-points) to 72 s (32 atoms, 48 k-points) on 16 vCPUs (AMD EPYC), summing to 79 min.", "Our DFT code, r²SCAN DFPT permittivity and Born charges with their ground state (16 atoms, 90 k-points, 384-point k-mesh for the field's response in a reduced basis): 8.2 min on 16 vCPUs (AMD EPYC).", "phonopy, phonon spectrum and thermal properties from given force constants (16 atoms): 5 s on 4 vCPUs (AMD EPYC).", "phonopy, phonon density of states from given force constants (16 atoms): 2 s on 4 vCPUs (AMD EPYC).", "phonopy, phonon dispersion from given force constants (16 atoms): 2 s on 4 vCPUs (AMD EPYC).", "Together these used 23 vCPU-hours."]}}